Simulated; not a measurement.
{"material": "amorphous SiO₂/largely crystalline HfO₂ with an oxide layer of 75% Mg and 25% La", "family": "dipole layers between amorphous silica and largely crystalline hafnia", "design": {"dopant": "La", "codopant": "Mg", "share": 75}, "added_cations_1e14_per_cm2": {"La": 1.81, "Mg": 5.44}, "method": "Learned potentials made this structure. NEP89 quenched the two films, and PET-MAD relaxed them, and then, with every mass set to 25 u, melted the middle of the stack at 5000 K, held it at 3200 K for 4.5 ps, cooled it to 1400 K in 9 ps and then to 100 K, and relaxed it. r²SCAN at 500 eV (PAW, Γ point, dipole correction) then relaxed it for up to 12 steps, towards 0.12 eV/Å. Atoms tagged 0 stayed where the potentials put them, and those tagged 2 moved as one body. The undoped stacks' and crystalline oxides' values were calculated beforehand in the DFT code, with the same PAW files. A threshold shift is the vacuum step of a blank, which is the same stack with a layer of HfO₂, less this stack's.", "check_against_measurements": "This method missed its check: for six elements, differences between mean shifts were 0.32 V off, where 0.25 was allowed and predicting no change gives 0.44. That supports a large change's direction, and not its size. The other quantities are unchecked.", "limits": "There is no silicon channel, gate metal or fixed charge, and the layer was put at the interface by hand. The potentials have no explicit long-range electrostatics. PET-MAD's energies favour large dipoles more than r²SCAN's do, so it probably exaggerates differences between layers. The slab's free faces can set its gap. The melt's height is fixed by an assumed volume for each oxide, which the added thickness mostly repeats.", "note": "This is one small glass. Its step scatters from glass to glass by 0.6 to 1.2 V, depending on the layer, so only the mean of many is a prediction. A state's shares are as the DFT code divides it among the atoms, and another division would give other shares.", "zero_of_the_shifts": "The blank only adds HfO₂ to HfO₂, which should shift nothing, yet its vacuum step lies 0.26 ± 0.05 V from that of the stack with no layer, for an unknown cause. So the zero of these shifts is unsure by about that much, and those from the blank were mostly more negative than the measured ones.", "threshold_shift_of_all_cells_V": {"mean": -0.414, "standard_error": 0.083, "cells": 127, "mean_from_the_stack_with_no_layer": -0.152}, "r2SCAN": {"vacuum_step_hafnia_less_silica_eV": -1.317, "slab_gap_eV": 4.173, "highest_filled_state_shares": {"O": 0.95, "Si": 0.03, "Hf": 0.0, "Mg": 0.01, "La": 0.01}, "lowest_empty_state_shares": {"O": 0.4, "Si": 0.0, "Hf": 0.6, "Mg": 0.0, "La": 0.0}, "threshold_shift_V": 0.583, "largest_force_left_eV_per_angstrom": 0.113, "dopants": {"La": {"effective_coordination_number": 4.63, "oxygen_bond_angstrom": 2.384, "share_of_its_oxygens_on_Si": 0.67, "share_of_its_oxygens_on_Hf": 0.22}, "Mg": {"effective_coordination_number": 4.91, "oxygen_bond_angstrom": 2.081, "share_of_its_oxygens_on_Si": 0.37, "share_of_its_oxygens_on_Hf": 0.74}}, "Si_O_Si_bridges": 43, "oxygens_on_one_Si": 11, "O_O_bonds": 0}, "structure_from_the_learned_potentials": {"cell_angstrom": [10.5, 10.5, 28.0], "elements": "O O Si O O O O O O O Si O O O Si Si O O Si Si O O Si Si O O Si O Si Si O Si Si Si Si Si O Si Si O Si O Si O O O O O Si O O O O O O Si O O O O O O O Si O O Si O O O O O O Hf Hf Hf O O O Hf O O O O O Hf O O O Hf Hf Hf O O O Hf O O O O O Hf O O O O O O O Hf O O O O Hf O Hf O O Hf Hf O O O Hf O O O O O Hf O Hf Hf Hf Hf O Hf O O O Hf O Hf O O O Mg O La O Mg Mg La O Mg Mg O O O Mg", "tags": "10100010110100101111011010000011100011111111101011110000100000100001011122112221211122111112122221211212212122121111121221112222222111121112222111111111111111111", "positions_angstrom": [[8.916, 8.961, 9.855], [10.096, 2.97, 5.941], [10.367, 9.259, 10.646], [10.276, 7.886, 8.065], [8.275, 9.634, 7.421], [0.673, 5.413, 7.183], [7.086, 4.033, 10.9], [6.567, 9.819, 5.276], [0.836, 5.829, 9.46], [3.938, 1.442, 10.767], [7.968, 6.648, 6.29], [9.686, 7.574, 15.192], [10.433, 0.871, 7.486], [6.603, 4.826, 8.282], [7.726, 7.128, 12.1], [10.237, 1.318, 5.931], [2.61, 3.987, 15.688], [4.813, 4.745, 11.582], [6.017, 3.887, 12.168], [3.213, 4.84, 11.514], [8.426, 7.992, 5.434], [6.726, 1.21, 10.274], [7.38, 5.325, 14.489], [3.906, 7.888, 7.84], [2.878, 6.352, 11.161], [9.047, 0.356, 5.307], [1.273, 0.52, 8.317], [5.052, 3.951, 6.461], [8.095, 9.594, 5.808], [8.754, 8.41, 8.373], [6.921, 6.604, 10.726], [2.704, 7.939, 10.843], [3.237, 2.406, 9.679], [2.573, 0.771, 5.777], [4.541, 2.48, 6.912], [5.128, 10.182, 5.942], [1.058, 8.137, 10.759], [5.472, 1.124, 11.236], [6.029, 9.369, 13.142], [7.343, 10.134, 13.654], [7.244, 5.284, 9.792], [3.078, 8.749, 12.186], [1.833, 3.918, 14.272], [2.798, 3.818, 10.325], [5.727, 2.297, 12.431], [2.347, 10.496, 7.213], [6.222, 4.407, 13.72], [4.578, 6.407, 7.692], [10.164, 4.696, 9.657], [8.82, 5.574, 9.68], [9.037, 8.012, 12.171], [10.271, 3.852, 11.01], [7.896, 7.128, 7.859], [5.435, 1.147, 6.623], [3.135, 2.264, 6.116], [9.962, 4.317, 6.904], [8.176, 5.796, 13.086], [4.354, 2.448, 8.518], [2.32, 7.533, 7.602], [6.473, 6.124, 5.933], [8.878, 5.3, 6.18], [1.109, 0.936, 5.096], [3.672, 8.291, 9.485], [0.96, 6.769, 8.077], [9.624, 3.639, 8.35], [4.681, 8.892, 6.827], [5.628, 5.337, 7.084], [1.87, 1.847, 9.034], [3.78, 10.468, 5.018], [9.976, 10.383, 11.739], [1.084, 2.501, 14.037], [0.711, 10.162, 9.516], [5.861, 5.615, 20.972], [7.116, 2.113, 22.553], [0.672, 1.012, 15.259], [6.275, 2.089, 18.629], [8.584, 5.617, 21.158], [5.862, 2.114, 20.971], [5.824, 0.364, 22.928], [0.717, 6.514, 15.659], [5.822, 7.37, 22.928], [0.574, 5.001, 14.297], [8.648, 2.568, 12.869], [10.489, 2.103, 16.937], [0.569, 3.866, 22.92], [9.7, 7.365, 21.446], [5.353, 10.184, 11.937], [7.118, 7.154, 18.448], [7.048, 4.071, 18.45], [2.72, 9.182, 14.092], [3.566, 0.246, 17.502], [7.118, 9.112, 22.553], [2.295, 9.332, 18.249], [3.336, 2.116, 21.168], [5.864, 9.11, 20.97], [9.699, 3.865, 21.445], [0.57, 0.365, 22.92], [4.658, 7.408, 19.384], [8.586, 9.114, 21.16], [4.643, 3.772, 19.314], [4.671, 8.925, 17.202], [4.448, 7.368, 21.458], [1.526, 6.755, 17.593], [8.266, 7.363, 22.976], [3.011, 3.865, 22.98], [2.458, 1.777, 18.165], [5.823, 3.868, 22.928], [4.814, 2.061, 17.181], [8.263, 3.865, 22.972], [1.861, 9.114, 22.553], [9.813, 3.827, 19.232], [0.569, 7.365, 22.92], [4.715, 0.252, 19.236], [0.872, 9.888, 14.006], [5.806, 5.593, 18.859], [7.228, 0.238, 18.879], [0.641, 2.275, 18.789], [0.612, 5.609, 20.964], [9.718, 9.08, 17.36], [1.862, 5.613, 22.552], [7.118, 5.615, 22.553], [4.354, 5.574, 17.439], [2.631, 0.22, 15.663], [10.223, 0.442, 19.272], [9.699, 0.366, 21.447], [3.334, 9.118, 21.167], [3.01, 0.366, 22.982], [3.335, 5.617, 21.166], [0.609, 2.113, 20.966], [8.265, 0.364, 22.975], [4.45, 0.366, 21.459], [7.205, 9.116, 16.763], [8.476, 7.548, 16.866], [0.469, 9.107, 18.867], [6.081, 9.078, 18.76], [4.45, 3.868, 21.456], [10.01, 7.363, 19.384], [3.473, 3.703, 17.559], [1.802, 4.147, 18.608], [0.611, 9.11, 20.965], [8.582, 2.114, 21.159], [1.863, 2.115, 22.552], [3.008, 7.365, 22.981], [0.377, 5.586, 18.816], [9.269, 0.477, 15.197], [8.238, 4.222, 15.276], [6.441, 7.821, 12.848], [8.621, 3.785, 17.221], [9.677, 5.697, 17.155], [7.414, 1.864, 14.61], [7.625, 1.999, 17.064], [5.786, 8.242, 15.714], [9.678, 4.235, 12.926], [8.889, 1.735, 10.788], [6.973, 6.586, 15.462], [3.364, 7.479, 17.842], [8.523, 0.224, 17.23], [4.885, 9.247, 14.326], [2.671, 4.324, 12.95], [2.314, 7.53, 15.032], [9.376, 9.498, 13.545]]}, "structure_after_r2SCAN": {"cell_angstrom": [10.5, 10.5, 28.0], "elements": "O O Si O O O O O O O Si O O O Si Si O O Si Si O O Si Si O O Si O Si Si O Si Si Si Si Si O Si Si O Si O Si O O O O O Si O O O O O O Si O O O O O O O Si O O Si O O O O O O Hf Hf Hf O O O Hf O O O O O Hf O O O Hf Hf Hf O O O Hf O O O O O Hf O O O O O O O Hf O O O O Hf O Hf O O Hf Hf O O O Hf O O O O O Hf O Hf Hf Hf Hf O Hf O O O Hf O Hf O O O Mg O La O Mg Mg La O Mg Mg O O O Mg", "tags": "10100010110100101111011010000011100011111111101011110000100000100001011122112221211122111112122221211212212122121111121221112222222111121112222111111111111111111", "positions_angstrom": [[8.883, 9.026, 9.824], [10.096, 2.97, 5.941], [10.363, 9.141, 10.686], [10.276, 7.886, 8.065], [8.275, 9.634, 7.421], [0.673, 5.413, 7.183], [7.327, 4.011, 10.766], [6.567, 9.819, 5.276], [0.932, 5.819, 9.451], [4.015, 1.383, 10.718], [7.968, 6.648, 6.29], [9.949, 7.564, 14.833], [10.433, 0.871, 7.486], [6.603, 4.826, 8.282], [8.022, 7.094, 11.903], [10.237, 1.318, 5.931], [2.902, 3.724, 15.384], [5.055, 4.713, 11.303], [6.221, 3.837, 11.967], [3.454, 4.863, 11.347], [8.426, 7.992, 5.434], [6.795, 1.308, 9.985], [7.709, 5.244, 14.214], [3.906, 7.888, 7.84], [3.079, 6.379, 11.066], [9.047, 0.356, 5.307], [1.273, 0.52, 8.317], [5.052, 3.951, 6.461], [8.095, 9.594, 5.808], [8.754, 8.41, 8.373], [7.064, 6.621, 10.626], [2.815, 7.958, 10.748], [3.259, 2.369, 9.677], [2.573, 0.771, 5.777], [4.541, 2.48, 6.912], [5.128, 10.182, 5.942], [1.188, 8.127, 10.694], [5.613, 1.121, 11.01], [6.317, 9.386, 12.88], [7.614, 10.139, 13.425], [7.37, 5.29, 9.7], [3.293, 8.815, 12.011], [2.106, 3.871, 14.0], [2.877, 3.82, 10.262], [5.871, 2.261, 12.243], [2.347, 10.496, 7.213], [6.478, 4.382, 13.504], [4.578, 6.407, 7.692], [10.256, 4.685, 9.631], [8.95, 5.624, 9.6], [9.387, 7.958, 11.884], [10.398, 3.783, 10.928], [7.896, 7.128, 7.859], [5.435, 1.147, 6.623], [3.135, 2.264, 6.116], [9.962, 4.317, 6.904], [8.478, 5.775, 12.843], [4.354, 2.448, 8.518], [2.32, 7.533, 7.602], [6.473, 6.124, 5.933], [8.878, 5.3, 6.18], [1.109, 0.936, 5.096], [3.76, 8.347, 9.423], [0.96, 6.769, 8.077], [9.624, 3.639, 8.35], [4.681, 8.892, 6.827], [5.628, 5.337, 7.084], [1.869, 1.83, 9.066], [3.78, 10.468, 5.018], [10.07, 10.363, 11.714], [1.208, 2.557, 13.633], [0.668, 10.132, 9.486], [6.26, 5.5, 20.549], [7.515, 1.998, 22.131], [0.954, 1.032, 14.896], [6.658, 2.002, 18.257], [8.983, 5.502, 20.736], [6.26, 1.999, 20.549], [6.223, 0.249, 22.506], [1.022, 6.563, 15.318], [6.221, 7.255, 22.505], [0.918, 5.016, 14.055], [8.75, 2.435, 12.631], [10.873, 2.149, 16.557], [0.968, 3.751, 22.497], [10.099, 7.25, 21.024], [5.671, 10.125, 11.623], [7.486, 7.074, 18.152], [7.446, 4.002, 18.044], [3.025, 9.2, 13.904], [3.965, 0.171, 17.089], [7.517, 8.997, 22.131], [2.671, 9.266, 17.776], [3.735, 2.001, 20.745], [6.263, 8.996, 20.547], [10.097, 3.75, 21.023], [0.969, 0.25, 22.498], [5.004, 7.296, 18.954], [8.985, 9.0, 20.737], [5.053, 3.654, 18.909], [5.053, 8.848, 16.791], [4.847, 7.253, 21.035], [1.878, 6.71, 17.249], [8.664, 7.249, 22.554], [3.409, 3.751, 22.557], [2.877, 1.682, 17.828], [6.221, 3.753, 22.506], [5.239, 1.958, 16.758], [8.662, 3.75, 22.549], [2.26, 8.999, 22.13], [10.201, 3.725, 18.825], [0.967, 7.25, 22.498], [5.085, 0.162, 18.835], [1.151, 9.805, 13.828], [6.172, 5.487, 18.434], [7.595, 0.131, 18.511], [1.055, 2.183, 18.4], [1.011, 5.494, 20.541], [10.108, 8.984, 16.983], [2.261, 5.498, 22.129], [7.516, 5.5, 22.13], [4.72, 5.442, 17.014], [2.958, 0.333, 15.297], [10.637, 0.334, 18.838], [10.098, 0.251, 21.025], [3.732, 9.003, 20.745], [3.408, 0.251, 22.56], [3.733, 5.502, 20.743], [1.008, 1.998, 20.543], [8.664, 0.249, 22.552], [4.849, 0.251, 21.036], [7.58, 8.998, 16.41], [8.841, 7.443, 16.609], [0.88, 8.988, 18.452], [6.44, 8.981, 18.365], [4.849, 3.753, 21.034], [10.35, 7.254, 18.955], [3.855, 3.572, 17.174], [2.201, 4.055, 18.23], [1.01, 8.996, 20.543], [8.981, 2.0, 20.736], [2.262, 2.0, 22.129], [3.407, 7.251, 22.558], [0.767, 5.479, 18.419], [9.575, 0.454, 14.946], [8.658, 4.123, 14.872], [6.819, 7.832, 12.758], [9.074, 3.658, 16.855], [10.066, 5.617, 16.749], [7.572, 1.802, 14.378], [8.028, 1.913, 16.749], [6.191, 8.141, 15.296], [9.937, 3.969, 12.885], [9.036, 1.63, 10.539], [7.318, 6.433, 15.258], [3.746, 7.376, 17.356], [8.886, 0.11, 16.885], [5.181, 9.279, 14.058], [3.075, 4.329, 12.818], [2.706, 7.518, 14.823], [9.63, 9.451, 13.476]]}, "run_times": ["melt and quench of 2 cells with the learned potential PET-MAD, 64 runs (161 atoms): 1,964 to 5,217 s each on 4 vCPUs (AMD EPYC, Intel Xeon).", "r²SCAN relaxation, 127 runs (161 atoms): 102 to 968 s each on 16 vCPUs (AMD EPYC, Intel Xeon).", "HSE06 single point, 4 runs (161 atoms): 380 to 702 s each on 16 vCPUs (AMD EPYC, Intel Xeon)."]}